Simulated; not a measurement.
{"formula": "Zr2V4Sn3C3", "space_group": "C2/c", "property": "relaxed structure and formation energy", "method": {"name": "r²SCAN", "program": "dft", "known_error": "On magnetic metals in our tests, it missed measured formation enthalpies by 0.08 eV per atom and volumes by 2% on average. Its competing phases and elements may have used any of our builds. Put on one zero, their energies agreed within 0.13 meV per atom in nine of ten, but about one magnetic run in fifty ended in another state."}, "notes": ["A learned potential took the relaxation's first steps, and DFT finished it. No distortion of lower symmetry was looked for, except any that an order of spins or orbitals brings, so the crystal may be unstable against one.", "The values with spin–orbit coupling rest on a further run, with no atom moved and the spins started along c. All the others leave it out.", "The hull is built from a list of measured and predicted phases of these elements, in the same method. Most of those were relaxed by a learned potential and then loosely by DFT, which in a few left the potential's cell as it was.", "In our tests the cohesive energies of 22 transition metals missed by 0.4 eV per atom on average, and a compound carries its elements' errors in proportion.", "The states at the Fermi level are averaged over about 0.1 eV.", "A label such as V1 counts that element's sites, in the structure's order.", "Our list of phases has no other structure of this formula, so none was compared.", "r²SCAN puts grey tin, the reference for Sn, about 0.1 eV per atom too far below white tin, the metal (against the real difference in Mehl et al., arXiv:2010.07168). So a metal's formation energy can be about 0.1 eV too high for each Sn atom, as our fit to measured intermetallics also finds, with a wide scatter. That changes its energy above the hull only where elemental Sn is a competing phase."], "caution": "Some of these results are doubtful; see the notes after them.", "values": {"formation_energy_eV_per_atom": -0.516, "energy_above_hull_meV_per_atom": 72, "cohesive_energy_eV_per_atom": 5.74, "band_gap_eV": 0.0, "states_at_fermi_level_per_eV_per_atom": 0.56, "unenhanced_sommerfeld_coefficient_mJ_per_K2_per_mol_of_atoms": 1.31, "density_g_per_cm3": 7.16, "volume_Å3_per_atom": 15.04, "magnetic_order": "antiferromagnetic", "kind_of_order_is_decided_in_this_method": true, "net_moment_μB_per_formula_unit": 0.0, "formation_energy_with_spin_orbit_eV_per_atom": -0.516, "band_gap_with_spin_orbit_eV": 0.0, "states_at_fermi_level_with_spin_orbit_per_eV_per_atom": 0.56, "dimensions_of_bonding": 3, "is_polar": false, "nearest_neighbours_Å": {"V–C": 2.07, "Zr–C": 2.26, "V–Sn": 2.95}, "neighbours": {"Zr": "3 C (1 at 2.26 and 2 at 2.27 Å), 8 V at 2.90 to 3.25 Å, 3 Sn (1 at 2.98 and 2 at 2.99 Å) and 1 Zr at 3.11 Å", "V1 and V2": "3 C at 2.07 to 2.10 Å, 5 V (2 at 2.68 to 2.70 and 3 at 3.19 to 3.23 Å), 4 Zr at 2.90 to 3.25 Å and 3 Sn at 2.95 to 2.96 Å", "Sn1 and Sn2": "4 V at 2.95 to 2.96 Å, 2 Zr at 2.98 to 2.99 Å and 4 Sn at 3.00 to 3.01 Å", "C1 and C2": "4 V at 2.07 to 2.10 Å and 2 Zr at 2.26 to 2.27 Å [CV₄Zr₂ octahedron, angles 80 to 102°]"}, "lowest_mixture_of_other_formulas": [{"formula": "ZrSn2", "space_group": "Fddd", "share_of_atoms": 0.333, "formation_energy_eV_per_atom": -0.434, "structure_is_from": "the Materials Project"}, {"formula": "V6C5", "space_group": "P3_112", "share_of_atoms": 0.306, "formation_energy_eV_per_atom": -0.662, "structure_is_from": "the Materials Project"}, {"formula": "V2C", "space_group": "Pnma", "share_of_atoms": 0.25, "formation_energy_eV_per_atom": -0.572, "structure_is_by_analogy": true}, {"formula": "Zr2SnC", "space_group": "P6_3/mmc", "share_of_atoms": 0.111, "formation_energy_eV_per_atom": -0.879, "structure_is_from": "the Materials Project"}], "energy_above_that_mixture_meV_per_atom": 72}, "structure": {"cell": {"a": 9.646, "b": 5.575, "c": 13.808, "beta": 103.47}, "sites": [["Zr", "8f", 0.05, 0.0816, 0.9058], ["V", "8f", 0.108, 0.4143, 0.0721], ["V", "8f", 0.2267, 0.4188, 0.4279], ["Sn", "4e", 0, 0.5343, 0.25], ["Sn", "8f", 0.1918, 0.1079, 0.2507], ["C", "4c", 0.25, 0.25, 0], ["C", "8f", 0.0857, 0.2573, 0.4999]], "relaxed_in": "r²SCAN", "before_relaxation": {"source": "a calculated one from the Open Quantum Materials Database", "space_group": "C2/c", "cell": {"a": 9.657, "b": 5.591, "c": 13.813, "beta": 103.57}, "sites": [["Zr", "8f", 0.0498, 0.0813, 0.9058], ["V", "8f", 0.1083, 0.4142, 0.0711], ["V", "8f", 0.2268, 0.4195, 0.4288], ["Sn", "4e", 0, 0.5375, 0.25], ["Sn", "8f", 0.1907, 0.1074, 0.2511], ["C", "4c", 0.25, 0.25, 0], ["C", "8f", 0.0864, 0.2593, 0.4998]]}}, "notes_on_the_results": {"notes": ["Through its 3 C, Zr shares edges with 1 Zr and 2 V, and corners with 1 Zr (Zr–C–Zr 180°) and 8 V. Through its 3 C, each V shares edges with 1 Zr and 2 V, and corners with 4 Zr and 5 V (V–C–V 100 to 180°). That count leaves out Sn.", "The formation energy is relative to ω-Zr (lower in r²SCAN than its usual form), bcc V, grey Sn and graphite.", "The V₂C in the mixture lies 9 meV per atom below a measured form, which is in space group Pbcn (COD 1533881).", "Only some starts reach its moments, and DFT often gives such a metal moments that the real one lacks, so this one's may not be real."]}, "run_times": {"relaxation_and_ground_state": ["The learned potential PET-OMat, first guess at the structure, which DFT may not use (24 atoms): 11 s on 4 vCPUs (Intel Xeon).", "r²SCAN single point, 61 runs: from 10 s (24 atoms, 90 k-points, light settings) to 2.7 min (24 atoms, 240 k-points, spin-polarised) on 16 vCPUs, summing to 68 min.", "r²SCAN relaxation, 5 runs (24 atoms, 120 k-points, spin-polarised): from 68 s to 1.8 min (both of those: 6 steps) on 16 vCPUs (Intel Xeon), summing to 7.7 min.", "r²SCAN single point with band energies (24 atoms, 240 k-points, bands at 164 k-points, spin-polarised): 4.0 min on 16 vCPUs (Intel Xeon).", "r²SCAN single point with density of states (24 atoms, 54 k-points, 432-point k-mesh for the density of states, spin-polarised): 2.4 min on 16 vCPUs (Intel Xeon).", "r²SCAN+SOC single point with density of states (24 atoms, 54 k-points, 432-point k-mesh for the density of states): 8.3 min on 16 vCPUs (Intel Xeon).", "Together these used 24 vCPU-hours."]}}